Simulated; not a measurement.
{"formula": "BaGaAsO", "space_group": "P6_3mc", "property": "Seebeck coefficient against doping and temperature", "of": {"carriers": "holes"}, "method": {"name": "Boltzmann equation at a constant relaxation time, on HSE06's bands with spin–orbit coupling, as our own script fitted them to its levels and r²SCAN's", "program": "The DFT code and BoltzTraP2 26.3.1", "known_error": "In our only tests with gaps over 1 eV in r²SCAN, on three oxides and TiCoSb, whose gaps reach 2.2 eV, it fell short of all 14 measured coefficients, typically by a third. Our checks add no k-points between the lines that a note describes, so a value can occasionally be off by several times what they show, above all where many bands cross near an edge, as in a supercell."}, "notes": ["Each mass is that of one parabolic band with as many holes and the same conductivity or Seebeck coefficient.", "While one sign of carrier conducts, the coefficient depends on how the relaxation time changes with energy, and not on its length. The second set of values has scattering in proportion to the density of states, which in doped crystals missed measurements by more, nearly always falling short, and sometimes had the wrong sign.", "Doping only moves the Fermi level in the static crystal's bands, which is crude at 10²¹ per cm³. Phonon drag and polarons are left out, and whether the crystal can be so doped or so heated isn't calculated.", "The remaining notes are on the crystal's structure and ground state.", "The gap in r²SCAN is typically 20 to 30% too narrow, by our tests."], "caution": "Some of these results are doubtful; see the notes after them.", "structure": {"cell": {"a": 4.153, "c": 12.34}, "sites": [["Ba", "2b", "1/3", "2/3", 0], ["Ga", "2a", 0, 0, 0.222], ["As", "2b", "1/3", "2/3", 0.2901], ["O", "2a", 0, 0, 0.0718]], "relaxed_in": "r²SCAN", "starting_structure": "a guess, made by putting other elements into another crystal's structure, and relaxing or resizing it with learned potentials"}, "values": {"net_doping_per_cm3": [1e+18, 1e+19, 1e+20, 1e+21], "seebeck_coefficient_microvolt_per_K": {"300 K": [391, 206, 89, 44], "600 K": [527, 334, 175, 77], "900 K": [615, 419, 240, 102]}, "seebeck_coefficient_with_scattering_by_density_of_states_microvolt_per_K": {"300 K": [319, 132, 16, 33], "600 K": [427, 233, 75, 53], "900 K": [504, 308, 136, 66]}, "seebeck_coefficient_by_axis_microvolt_per_K": {"a": {"300 K": [390, 206, 89, 45], "600 K": [527, 334, 176, 78], "900 K": [616, 420, 241, 103]}, "c": {"300 K": [410, 223, 87, 13], "600 K": [523, 328, 155, 34], "900 K": [587, 390, 204, 65]}}, "conductivity_over_relaxation_time_1e18_per_ohm_m_s": {"300 K": [0.083, 0.76, 5.0, 35], "600 K": [0.055, 0.54, 4.4, 35], "900 K": [0.045, 0.44, 4.1, 35]}, "conductivity_over_relaxation_time_by_axis_1e18_per_ohm_m_s": {"a": {"300 K": [0.12, 1.1, 7.2, 52], "600 K": [0.08, 0.78, 6.4, 52], "900 K": [0.065, 0.64, 5.9, 51]}, "c": {"300 K": [0.0079, 0.076, 0.57, 2.2], "600 K": [0.0057, 0.056, 0.47, 2.1], "900 K": [0.0043, 0.042, 0.38, 2.0]}}, "undoped_seebeck_coefficient_microvolt_per_K": {"900 K": -639}, "undoped_seebeck_coefficient_with_scattering_by_density_of_states_microvolt_per_K": {"900 K": -867}, "undoped_seebeck_coefficient_by_axis_microvolt_per_K": {"a": {"900 K": -649}, "c": {"900 K": null}}, "undoped_conductivity_over_relaxation_time_1e18_per_ohm_m_s": {"900 K": 0.00029}, "undoped_conductivity_over_relaxation_time_by_axis_1e18_per_ohm_m_s": {"a": {"900 K": 0.00044}, "c": {"900 K": null}}, "undoped_carriers_of_each_sign_per_cm3": {"900 K": 1300000000000000.0}, "fermi_level_below_the_valence_band_top_eV": {"300 K": [-0.05, 0.01, 0.12, 0.35], "600 K": [-0.18, -0.06, 0.08, 0.34], "900 K": [-0.34, -0.16, 0.03, 0.33]}, "conductivity_mass_in_electron_masses": {"300 K": [0.34, 0.37, 0.57, 0.8], "600 K": [0.51, 0.53, 0.63, 0.8], "900 K": [0.63, 0.64, 0.69, 0.81]}, "seebeck_mass_in_electron_masses": {"300 K": [0.45, 0.47, 0.68, 1.5], "600 K": [0.65, 0.67, 0.83, 1.3], "900 K": [0.86, 0.87, 0.97, 1.2]}, "highest_power_factor_over_relaxation_time_1e10_W_per_m_K2_s": {"300 K": 6.9, "600 K": 22, "900 K": 38}, "doping_at_that_power_factor_per_cm3": {"300 K": 9e+20, "600 K": 8e+20, "900 K": 7e+20}, "seebeck_coefficient_at_that_power_factor_microvolt_per_K": {"300 K": 47, "600 K": 88, "900 K": 121}, "with_a_coefficient_of_at_least_100_microvolt_per_K": {"highest_power_factor_over_relaxation_time_1e10_W_per_m_K2_s": {"300 K": 3.8, "600 K": 21}, "doping_at_that_power_factor_per_cm3": {"300 K": 7e+19, "600 K": 6e+20}, "seebeck_coefficient_at_that_power_factor_microvolt_per_K": {"300 K": 100, "600 K": 100}}, "gap_of_these_bands_eV": 1.64}, "ground_state": {"method": "r²SCAN", "program": "dft", "energy_above_hull_meV_per_atom": 0, "magnetic_order": "none"}, "notes_on_the_results": {"notes": ["The bands are r²SCAN's, corrected by a fit to HSE06's own levels at 39 k-points. Near the edges the fit misses a point that is left out of it by about 1 meV, on average.", "The bands have a gap of 1.64 eV, against a gap of 1.25 eV in r²SCAN with spin–orbit coupling.", "The sums count the calculated bands' states within 1.2 eV of the band edges, with BoltzTraP2's limit on the Fermi function's argument (fd._FD_XMAX) set to 60. For the second set, our script finds the mean squared velocity at each energy in bins of 0.005 meV, on up to eight randomly shifted k-meshes.", "BoltzTraP2 interpolated the bands from 116 k-points that symmetry leaves distinct, and misses further points near the edges by about 1 meV. The crystal's lattice planes lie up to 12.3 Å apart, so each k-point near a band edge was put on a line of 12 across the zone, at right angles to those planes. As a check, the sums were repeated with lines of half as many, and with a Fourier series that is smoother from one line to the next, each time with other random shifts. That changes the given tables of Seebeck coefficients and conductivities by 4% or less, with a coefficient's size taken as at least 86 μV/K and at most 500. The values along an axis are null wherever it conducts under 2% as well as the best, since the fit's errors of a few meV can exceed the bands' own dispersion along it.", "The undoped values hang on the gap, and the coefficient above all on the assumption that electrons and holes have the same relaxation time. At 900 K they hold only for a perfect crystal, since a real one's defects can outnumber so few carriers. At 300 and 600 K so few carriers cross the gap that they aren't given.", "The values without an axis are for grains of all orientations side by side. It can conduct under 5% as well along c as it does at best, so the coefficient there is of little use.", "The highest power factor is sought among the dopings of 10¹⁷ to 10²¹ per cm³ that give the coefficient the carriers' own sign, and leave the Fermi level within 0.5 eV of the gap. At 300 and 600 K its coefficient is under 100 μV/K in size, so the carriers' own conduction of heat would leave a poor thermoelectric."]}, "run_times": {"this_property": ["r²SCAN+SOC single point with band energies, 3 runs (8 atoms, 72 k-points): from 14 s (bands at 19 k-points) to 33 s (bands at 50 k-points) on 16 vCPUs (Intel Xeon), summing to 70 s.", "r²SCAN+SOC single point with band energies, 2 runs (8 atoms, 72 k-points): 33 s (bands at 8 k-points) and 43 s (bands at 10 k-points) on 4 vCPUs (Intel Xeon).", "Gaussian-process model of a hybrid's correction to the bands, 3 runs: 1 s each on 4 vCPUs (AMD EPYC), summing to 3 s.", "HSE06+SOC single point with band energies, 2 runs (8 atoms, 32 k-points, light settings): 6.0 min (bands at 18 k-points) and 6.2 min (bands at 13 k-points) on 16 vCPUs (Intel Xeon).", "r²SCAN+SOC single point with band energies (8 atoms, 72 k-points, bands at 47 k-points): 18 s on 16 vCPUs (Intel Xeon).", "BoltzTraP2, band interpolation and Boltzmann transport, 3 runs (8 atoms, 14 bands): from 12 s to 19 s (both of those: 116 irreducible k-points) on 4 vCPUs (AMD EPYC), summing to 47 s.", "Together these used 3.8 vCPU-hours."]}}